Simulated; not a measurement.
{"formula": "C12H12Br2N2Zn", "space_group": "P-1", "property": "surface energy and band edges", "of": {"face": "(1 0 -1)", "termination": "Br (out of H2Br2), with H (out of CH) at 1.57 Å, H at 1.65 Å, ZnBr (out of ZnCBr) at 1.94 Å, C (out of C2H) at 2.41 Å, half a plane of C2H2 at 2.66 Å, N at 2.82 Å, CH (out of C2H) at 3.02 Å, N at 3.12 Å, C (out of ZnCBr) at 3.44 Å, C (out of CH) at 3.86 Å, CH3 at 4.07 Å, CH at 4.40 Å, C at 4.52 Å, C2H at 4.73 Å, CH2 at 5.07 Å, C at 5.21 Å, H2Br (out of H2Br2) at 5.32 Å and C at 5.45 Å beneath it as cut"}, "method": {"name": "r²SCAN+rVV10 on a slab, with HSE06 for the band edges that are marked so", "program": "dft", "known_error": "In our tests on ten faces, ionisation energies were on average 0.4 eV off in HSE06 and 0.8 in r²SCAN, and up to 1.1 and 1.7 too low (MgO), and seven faces' affinities 0.3 and 0.4 eV off on average, and up to 0.9 and 1.2; the surface energy is untested."}, "notes": ["The band edges are the crystal's own, and leave out the face's states in the gap.", "Layers, chains or molecules can stay where the learned potential left them, with forces under the limit, so the outer atoms' moves are unsure.", "The cut isn't flat, but goes round some atoms.", "The cut breaks no bond between nearest neighbours.", "The slab is bare and stoichiometric. A learned potential (PET-OMat) chose its cut and starting positions, from which r²SCAN+rVV10 relaxed it, with its middle held. A reconstruction may have been missed.", "The remaining notes are on the crystal's structure and ground state.", "The gap in r²SCAN+rVV10 is typically 20 to 30% too narrow, by our tests."], "values": {"surface_energy_J_per_m2": 0.21, "ionisation_energy_eV": 8.27, "electron_affinity_eV": 4.52, "ionisation_energy_hse06_eV": 8.77, "electron_affinity_hse06_eV": 4.15, "gap_at_face_eV": 2.28, "filled_surface_states_above_valence_top_eV": 1.47, "tensile_surface_stress_averaged_over_directions_N_per_m": 0.1, "outer_atoms_move_out_from_slab_middle_A": {"Br": 0.06}}, "structure": {"cell": {"a": 5.506, "b": 8.812, "c": 13.839, "alpha": 89.63, "beta": 97.52, "gamma": 94.5}, "sites": [["N", "2i", 0.1389, 0.3176, 0.1668], ["N", "2i", 0.2352, 0.6161, 0.3183], ["H", "2i", -0.0036, 0.461, 0.3784], ["H", "2i", -0.0004, 0.79, 0.7172], ["H", "2i", 0.0643, 0.7341, 0.0705], ["H", "2i", 0.1406, 0.9425, 0.5937], ["H", "2i", 0.2089, 0.3442, 0.5414], ["H", "2i", 0.251, 0.4148, 0.0421], ["H", "2i", 0.2607, 0.079, 0.5155], ["H", "2i", 0.2761, 0.9961, 0.3421], ["H", "2i", 0.3242, 0.9475, 0.8183], ["H", "2i", 0.3183, 0.0049, 0.0747], ["H", "2i", 0.4576, 0.7853, 0.2638], ["H", "2i", 0.5183, 0.8614, 0.068], ["Zn", "2i", 0.3924, 0.4498, 0.2549], ["C", "2i", 0.0199, 0.7818, 0.796], ["C", "2i", 0.0161, 0.8432, 0.4069], ["C", "2i", 0.0611, 0.3098, 0.5836], ["C", "2i", 0.053, 0.5808, 0.3717], ["C", "2i", 0.0566, 0.7511, 0.9925], ["C", "2i", 0.0921, 0.034, 0.5427], ["C", "2i", 0.1195, 0.3329, 0.0695], ["C", "2i", 0.2015, 0.8699, 0.8536], ["C", "2i", 0.2061, 0.8788, 0.3508], ["C", "2i", 0.2231, 0.8557, 0.9547], ["C", "2i", 0.3096, 0.7633, 0.3079], ["C", "2i", 0.4141, 0.9444, 0.0238], ["Br", "2i", 0.3413, 0.4258, 0.8462], ["Br", "2i", 0.4722, 0.7116, 0.614]], "relaxed_in": "r²SCAN+rVV10", "starting_structure": "a measured one from the Crystallography Open Database", "slab": {"atoms": 232, "thickness_A": 21.2, "surface_cell": {"a": 8.81, "b": 14.21, "gamma": 91.4}}}, "ground_state": {"method": "r²SCAN+rVV10", "program": "dft", "energy_above_hull_meV_per_atom": 161, "magnetic_order": "none"}, "run_times": {"this_property": ["The learned potential PET-OMat, first guess at the structure, which DFT may not use (58 atoms): 25 s on 4 vCPUs (AMD EPYC).", "The learned potential PET-OMat, screening and relaxations of candidate slabs, 5 runs: from 12 s (at most 128 atoms) to 20 min (at most 200 atoms, 7 faces) on 16 vCPUs (AMD EPYC), summing to 54 min.", "r²SCAN+rVV10 relaxation in a fixed cell, 6 runs (cell with vacuum): from 65 s (116 atoms, 3 k-points, 11 steps) to 4.1 min (232 atoms, 4 k-points, 24 steps) on 16 vCPUs (AMD EPYC), summing to 14 min.", "r²SCAN+rVV10 single point, 13 runs: from 11 s (58 atoms, 20 k-points) to 78 s (232 atoms, 6 k-points, cell with vacuum) on 16 vCPUs (AMD EPYC), summing to 7.8 min.", "r²SCAN+rVV10 single point with band energies, 5 runs: from 8 s (58 atoms, 12 k-points, bands at 1 k-point) to 3.2 min (174 atoms, 8 k-points, bands at 22 k-points, cell with vacuum) on 16 vCPUs (AMD EPYC), summing to 7.1 min.", "HSE06 single point with band energies (58 atoms, 12 k-points, bands at 8 k-points): 29 s on 32 vCPUs (Intel Xeon).", "HSE06 single point, 3 runs (cell with vacuum): from 1.8 min (116 atoms, 3 k-points) to 3.0 min (174 atoms, 2 k-points) on 16 vCPUs (AMD EPYC), summing to 7.2 min.", "Together these used 24 vCPU-hours.", "These runs were for 3 cuts of its faces together."]}}